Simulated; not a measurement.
{"property": "formation energy and charge levels of a defect in a 2D semiconductor or insulator", "host": "monolayer GaSe (GaSe type)", "formula": "GaSe", "defect": "an interstitial of H inside the layer", "symbol": "H_i", "series": ["Interstitials in monolayer GaSe, with what is put in changing", "Monolayers with H as an interstitial, with the host changing"], "method": "Plane-wave PAW DFT in our DFT code, on a free-standing monolayer that repeats only in its plane, with no symmetry and no vibrations. r²SCAN+rVV10 made 83 rough relaxations in a cell of 48 sites at one k-point, from different sites, remade bonds, random moves and net spins, and from the lowest neutral shapes among 120 relaxations in the learned potential PET-MAD and in another. r²SCAN+rVV10 relaxed the lowest few at each charge in the main cell of 144 sites at Γ, and HSE06, which has no dispersion here, relaxed the lowest few of those, and each charge's shape at the next. r²SCAN+rVV10 also tried HSE06's lowest. rev-vdW-DF2 relaxed only r²SCAN+rVV10's lowest, or failing that HSE06's. Each of these three functionals has its own lattice, which is held. Forces were brought under 0.025 eV/Å. The charges from −2 to +2 were tried. The screened hybrid is a single point on HSE06's structure. It is r²SCAN with a share of exact exchange that follows the sheet's calculated screening, from 13% at short range to 100% at long range. Spin–orbit coupling is only in the values that name it, which are single points with any moment along the normal. Each listed charge's lowest state in the main cell was tested by our DFT code's search for lower electronic states. A charged cell is corrected to a lone defect by our own form of the dielectric-slab correction (after Komsa and others, Phys. Rev. X 4, 031044), with r²SCAN+rVV10's static polarisabilities and the far atoms' potentials.", "lab_check_and_known_error": "This kind missed its lab check for levels, sites and ionisation energies, and passed it for the type of doping. The levels were measured by tunnelling in Mo and W dichalcogenides on substrates, while these sheets are free, and are themselves uncertain by 0.1 to 0.35 eV. With spin–orbit shifts added, HSE06's one-electron levels missed 21 measured depths by 0.30 eV on average (14% of the gap, against a mark of 10%), mostly by being shallower, and ordered 87% of clearly different pairs rightly. Its charge transition levels missed 12 by 0.29 eV (15%), the screened hybrid's by 0.27 (14%), and both ordered only 55% rightly. HSE06 had the measured type of doping in 24 of 26 cases, and the site, shape or spin in 10 of 14, some of them measured on thicker crystals, and two hosts' ionisation energies missed by 3% on average. Before doubtful measurements were set aside those were 25 of 29, 10 of 15 and, for three hosts, 6%. No formation energy was checked against a measurement. In r²SCAN+rVV10, and mostly in Mo and W dichalcogenides, a cell about twice as large moved formation energies and levels by 0.02 eV on average (under 1% of the mean energy or gap), though a shallow carrier's can move by 0.2. In that functional VASP repeated 49 formation energies to 0.02 eV on average (0.7% of their mean size), and 99 levels to under 0.01 eV (0.3% of the gap). In 59 cases from across this kind, a search with three times the starts found an HSE06 state that was over 0.1 eV lower (4% of a typical gap) at 10 of 195 charges, by up to 0.85 eV, though at none in a Mo or W dichalcogenide.", "definitions": "A defect counts as named while its guests stay near their sites and no other atom leaves its own by most of a bond. Other defects of the same atoms, such as swaps, weren't searched in full. Charge transition levels are thermodynamic, between the lowest shapes and spins found at each charge, and include the weakly screened energy of charging a sheet in vacuum. Of the band gaps, only the screened hybrid's and G₀W₀'s have that energy too, so a level just beyond another method's edge (a negative depth) can be inside a free sheet's gap. The screened hybrid's depths can be a few tenths of an eV too large, as its gap is mostly wider than G₀W₀'s and lacks spin–orbit coupling. A substrate or a dielectric would narrow the gap, and make donors and acceptors shallower. A carrier spreads over the cell if its mean weight on the outer half of the atoms is over 60% of that on all. A charge that is only such a carrier isn't counted, and a method that doesn't hold a charge has no value for its levels. A defect that is positive at mid-gap acts as a donor, and one that is negative as an acceptor, while a neutral one may still be a deep trap. There two charges are given where a level lies within 0.1 eV, and a neutral defect's spread carrier counts as given up. The screening length is 2π times the in-plane polarisability. One-electron levels are Kohn–Sham eigenvalues above that method's valence band, aligned by the far atoms with no charge correction. They're among the ten bands on either side of the last filled one, less those that spread over the cell. Without spin or spin–orbit coupling each holds two electrons. HSE06's solid reservoirs have r²SCAN+rVV10's cells, which are scaled to its own minimum unless they hold layers, chains or molecules. In a limit that is rich in one of the host's elements, the monolayer sets the other's, and no further compound is considered. A method in which the monolayer is unstable against its elements has no such limits. Heights count from the bent sheet, and nearest atoms are in Å from the defect's middle, with z along the normal. Moments are Hirshfeld's. A small v is a vacancy.", "notes": ["H_i(0) ended with another shape in rev-vdW-DF2 than it started with.", "At the charge +2, r²SCAN+rVV10 didn't hold a further hole at the defect.", "At the charge -2, r²SCAN+rVV10 didn't hold a further electron at the defect."], "host_values": {"lattice_constants_Å": {"HSE06": [3.776], "r²SCAN+rVV10": [3.751], "rev-vdW-DF2": [3.793]}, "bonds_in_HSE06_Å": {"Ga–Ga": [2.46], "Ga–Se": [2.47]}, "band_gap_eV": {"HSE06": 2.85, "screened hybrid": 3.74, "r²SCAN+rVV10": 2.59, "rev-vdW-DF2": 1.86, "r²SCAN+rVV10 with spin–orbit coupling": 2.57, "G₀W₀ from r²SCAN, on HSE06's structure": 3.68}, "valence_band_from_the_vacuum_eV": {"HSE06": -6.31, "screened hybrid": -6.79, "r²SCAN+rVV10": -6.08, "rev-vdW-DF2": -6.02, "r²SCAN+rVV10 with spin–orbit coupling": -6.06}, "static_screening_length_in_r²SCAN+rVV10_Å": 37.5, "carriers_trapped_by_the_perfect_sheet": {"about": "In the same cells and methods, the sheet with no defect was searched for a pair of holes or of electrons that traps itself, from joined atoms and broken bonds, and in HSE06 for a single carrier, from a few distortions. A positive depth means that they are lower trapped than in the band, and a negative one that the state is metastable. No barrier to trapping was calculated, and none of this was checked against a measurement.", "states": [{"carriers": "two electrons", "structure_in_HSE06": "One Ga lies 0.44 Å inwards and 0.91 Å sideways from a site of Ga, with 2 Ga at 2.42 and 2.65 Å and 2 Se at 2.49 Å. From it, that site's other neighbours are 1 Se at 3.48 Å. One Ga lies 0.45 Å inwards and 0.92 Å sideways from a site of Ga, with 2 Ga at 2.42 and 2.65 Å and 2 Se at 2.48 and 2.50 Å. From it, that site's other neighbours are 1 Se at 3.50 Å. Those two sites are 4.51 Å apart.", "transition": "(0/-2)", "below_the_conduction_band_eV": {"HSE06": -0.55, "screened hybrid": -0.11, "r²SCAN+rVV10": -0.57}}, {"carriers": "a hole", "structure_in_HSE06": "No bond is made or broken. The largest moment is 0.08 μB, on Se.", "transition": "(+1/0)", "above_the_valence_band_eV": {"HSE06": -0.27, "screened hybrid": 0.17}}, {"carriers": "two holes", "structure_in_HSE06": "Of the host's atoms, these have drawn apart: Ga–Ga from 2.46 to 4.26 Å.", "transition": "(+2/0)", "above_the_valence_band_eV": {"HSE06": -0.57, "screened hybrid": -0.21, "r²SCAN+rVV10": -0.91}}]}, "formation_energy_eV_per_formula_unit": {"HSE06": -1.42, "r²SCAN+rVV10": -1.26, "rev-vdW-DF2": -1.06}}, "formation_energy_when_neutral_eV": {"from H₂ gas": {"HSE06": 1.67, "r²SCAN+rVV10": 1.56, "rev-vdW-DF2": 1.55}}, "energy_released_as_the_free_neutral_atom_joins_the_sheet_eV": {"HSE06": 0.6, "r²SCAN+rVV10": 0.77, "rev-vdW-DF2": 0.88}, "charge_with_the_Fermi_level_at_mid_gap": {"HSE06": "+1", "screened hybrid": "+1", "r²SCAN+rVV10": "+1 or -1", "rev-vdW-DF2": "+1"}, "charges_stable_within_the_gap": {"HSE06": [1, -1], "screened hybrid": [1, -1]}, "charge_transition_levels": [{"transition": "(+1/0)", "from_the_vacuum_eV": {"HSE06": -4.38, "screened hybrid": -4.5, "r²SCAN+rVV10": -4.54, "rev-vdW-DF2": -4.62, "r²SCAN+rVV10 with spin–orbit coupling": -4.54}, "above_the_valence_band_eV": {"HSE06": 1.93, "screened hybrid": 2.3, "r²SCAN+rVV10": 1.54, "rev-vdW-DF2": 1.39, "r²SCAN+rVV10 with spin–orbit coupling": 1.52}, "below_the_conduction_band_eV": {"HSE06": 0.92, "screened hybrid": 1.44, "r²SCAN+rVV10": 1.05, "rev-vdW-DF2": 0.47, "r²SCAN+rVV10 with spin–orbit coupling": 1.05}, "notes_on_the_results": {"caution": ["In HSE06 the charge 0 is never the lowest (negative U)."]}}, {"transition": "(0/-1)", "from_the_vacuum_eV": {"HSE06": -4.98, "screened hybrid": -5.02, "r²SCAN+rVV10": -4.94, "rev-vdW-DF2": -5.06, "r²SCAN+rVV10 with spin–orbit coupling": -4.94}, "above_the_valence_band_eV": {"HSE06": 1.33, "screened hybrid": 1.78, "r²SCAN+rVV10": 1.14, "rev-vdW-DF2": 0.96, "r²SCAN+rVV10 with spin–orbit coupling": 1.12}, "below_the_conduction_band_eV": {"HSE06": 1.52, "screened hybrid": 1.96, "r²SCAN+rVV10": 1.45, "rev-vdW-DF2": 0.91, "r²SCAN+rVV10 with spin–orbit coupling": 1.45}, "notes_on_the_results": {"caution": ["In HSE06 the charge 0 is never the lowest (negative U)."]}}, {"transition": "(+1/-1)", "from_the_vacuum_eV": {"HSE06": -4.68, "screened hybrid": -4.76, "r²SCAN+rVV10": -4.74, "rev-vdW-DF2": -4.84, "r²SCAN+rVV10 with spin–orbit coupling": -4.74}, "above_the_valence_band_eV": {"HSE06": 1.63, "screened hybrid": 2.04, "r²SCAN+rVV10": 1.34, "rev-vdW-DF2": 1.18, "r²SCAN+rVV10 with spin–orbit coupling": 1.32}, "below_the_conduction_band_eV": {"HSE06": 1.22, "screened hybrid": 1.7, "r²SCAN+rVV10": 1.25, "rev-vdW-DF2": 0.69, "r²SCAN+rVV10 with spin–orbit coupling": 1.25}}], "agreement_of_the_methods": "HSE06, r²SCAN+rVV10 and rev-vdW-DF2 agree on the sign of the formation energy from the elements, and span 0.12 eV, or 7% of the largest. HSE06, screened hybrid, r²SCAN+rVV10 and rev-vdW-DF2 agree on its charge at mid-gap, though a level lies close to there. From the vacuum, the 4 functionals' (+1/0) levels span 0.24 eV, or 8% of HSE06's gap. From the vacuum, the 4 functionals' (0/-1) levels span 0.12 eV, or 4% of HSE06's gap. From the vacuum, the 4 functionals' (+1/-1) levels span 0.16 eV, or 6% of HSE06's gap.", "states": [{"charge": 1, "method": "HSE06", "net_spin_μB": 0, "structure": "One H lies in the sheet's middle plane, in line with a site of Ga along the normal, with 2 Ga at 1.70 Å. Of the host's atoms, these have drawn apart: Ga–Ga from 2.46 to 3.39 Å.", "Bader_charges_e": ["H -0.46"], "one_electron_levels_in_the_gap_eV": {"HSE06": ["2.56: empty, 53% on Se, 38% on Ga, 10% on H"], "r²SCAN+rVV10 with spin–orbit coupling": ["2.10 (×2): empty", "2.48 (×2): empty"]}, "charge_correction_eV": 0.74, "nearest_atoms": ["H 0.00 0.00 -0.01", "Ga 0.00 0.00 1.69", "Ga 0.00 0.00 -1.70", "Se 1.96 -1.13 2.43", "Se -1.96 -1.13 2.43", "Se -1.97 -1.13 -2.44", "Se 1.96 -1.13 -2.44", "Se 0.00 2.27 2.43", "Se 0.00 2.27 -2.44"]}, {"charge": 0, "method": "HSE06", "net_spin_μB": 1, "structure": "One H lies in the sheet's middle plane, bridging two atoms, with 2 Ga at 1.89 and 1.96 Å.", "largest_moments_μB": ["H 0.18", "Ga 0.17", "Ga 0.16", "Se 0.14", "Se 0.14"], "Bader_charges_e": ["H -0.39"], "one_electron_levels_in_the_gap_eV": {"HSE06": ["0.63: up, filled, 43% on Se, 40% on Ga, 17% on H", "1.82: down, empty, 42% on Ga, 37% on Se, 21% on H"], "r²SCAN+rVV10 with spin–orbit coupling": ["0.55: filled", "1.38: empty"]}, "nearest_atoms": ["H 0.00 0.00 -0.02", "Ga 1.22 -0.71 -1.27", "Ga 1.26 -0.73 1.29", "Ga -2.41 -0.79 -1.23", "Ga -0.52 2.48 -1.23", "Ga -0.52 2.47 1.22", "Ga -2.40 -0.78 1.22", "Se 1.37 1.44 -2.42", "Se -0.56 -1.91 -2.42", "Se 1.37 1.43 2.41", "Se -0.56 -1.90 2.41", "Se -2.42 1.39 -2.38", "Se -2.41 1.39 2.37"], "next_states_found": [{"higher_by_eV": {"HSE06": 0.0}, "net_spin_μB": 1, "structure": "One H lies in the sheet's middle plane, in line with a site of Ga along the normal, with 2 Ga at 1.73 Å. Of the host's atoms, these have drawn apart: Ga–Ga from 2.46 to 3.45 Å."}]}, {"charge": -1, "method": "HSE06", "net_spin_μB": 0, "structure": "One H lies 0.32 Å from the sheet's middle plane, leaning from its nearest atom, with 1 Ga at 1.72 Å. Of the host's atoms, these have drawn apart: Ga–Se from 2.47 to 3.06 Å.", "Bader_charges_e": ["H -0.50"], "one_electron_levels_in_the_gap_eV": {"HSE06": ["0.03: filled, 64% on Se, 36% on Ga", "0.08: filled, 64% on Se, 36% on Ga", "0.55: filled, 53% on Se, 36% on Ga, 11% on H"], "r²SCAN+rVV10 with spin–orbit coupling": ["0.02 (×2): filled", "0.07 (×2): filled", "0.59 (×2): filled"]}, "charge_correction_eV": 0.72, "nearest_atoms": ["H 0.00 0.00 -0.32", "Ga 1.37 -0.79 -0.99", "Ga -0.02 2.18 -1.27", "Ga -1.90 -1.08 -1.27", "Ga 0.00 2.17 1.17", "Ga -1.88 -1.09 1.17", "Ga 1.96 -1.14 1.31", "Se 1.88 1.13 -2.43", "Se -0.04 -2.20 -2.43", "Se -1.93 1.11 -2.42", "Se -1.90 1.09 2.32", "Se 1.87 1.11 2.40", "Se -0.03 -2.18 2.39"]}], "lowest_neutral_shapes_of_the_search": [{"method": "r²SCAN+rVV10, roughly, in the small cell", "above_the_lowest_eV": 0.0, "net_spin_μB": 1, "structure": "One H lies in the sheet's middle plane, bridging two atoms, with 2 Ga at 1.91 and 1.93 Å."}, {"method": "r²SCAN+rVV10, roughly, in the small cell", "above_the_lowest_eV": 0.16, "net_spin_μB": 1, "structure": "One H lies in the sheet's middle plane, in line with a site of Ga along the normal, with 2 Ga at 1.71 Å. Of the host's atoms, these have drawn apart: Ga–Ga from 2.43 to 3.43 Å."}, {"method": "r²SCAN+rVV10, roughly, in the small cell", "above_the_lowest_eV": 0.43, "net_spin_μB": 1, "structure": "One H lies 1.54 Å from the sheet's middle plane, bridging two atoms, with 1 Ga at 1.68 Å and 1 Se at 1.79 Å. Of the host's atoms, these have drawn apart: Ga–Se from 2.46 to 3.40 Å."}], "run_times": ["r²SCAN+rVV10 single point in our DFT code (48 atoms): 17 s on 4 vCPUs (AMD EPYC).", "r²SCAN+rVV10 rough relaxations of the search, up to eight in turn, in our DFT code, 16 runs (49 atoms): 90 to 2,732 s each on 4 vCPUs (AMD EPYC 9755).", "relaxations with a learned potential, and not DFT (49 atoms): 8 s on one shared H100.", "relaxations with the learned potential PET-MAD, and not DFT (49 atoms): 166 s on 16 vCPUs (Intel Xeon).", "r²SCAN+rVV10 single point in our DFT code, 5 runs (144 to 145 atoms): 81 to 268 s each on 16 vCPUs (AMD EPYC, AMD EPYC 9755, Intel Xeon 6975P-C).", "r²SCAN+rVV10 relaxation in our DFT code, 9 runs (145 atoms): 236 to 1,193 s each on 16 vCPUs (AMD EPYC 9755, Intel Xeon 6975P-C).", "HSE06 single point in our DFT code (144 atoms): 18 s on one H200.", "HSE06 relaxation in our DFT code, 7 runs (145 atoms): 21 to 39 s each on one H100.", "HSE06 search for a lower electronic state in our DFT code, 4 runs (145 atoms): 65 to 84 s each on one H100.", "r²SCAN+rVV10 search for a lower electronic state in our DFT code, in which at least one calculation stopped for want of memory, 2 runs (145 atoms): 385 to 507 s each on 16 vCPUs (AMD EPYC 9755).", "r²SCAN+rVV10 search for a lower electronic state in our DFT code, 2 runs (145 atoms): 16 to 18 s each on one H100.", "screened hybrid single point in our DFT code (144 atoms): 58 s on one H200.", "screened hybrid single point with a search for a lower electronic state in our DFT code, 3 runs (145 atoms): 82 to 176 s each on one H100.", "rev-vdW-DF2 single point in our DFT code (144 atoms): 75 s on 16 vCPUs (AMD EPYC).", "rev-vdW-DF2 relaxation with a search for a lower electronic state in our DFT code, 3 runs (145 atoms): 246 to 829 s each on 16 vCPUs (AMD EPYC 9755, Intel Xeon 6975P-C).", "r²SCAN+rVV10 spin–orbit single point in our DFT code (144 atoms): 21 s on one H200.", "r²SCAN+rVV10 spin–orbit single point with a search for a lower electronic state in our DFT code, 3 runs (145 atoms): 19 to 59 s each on one H100.", "r²SCAN+rVV10 search for a lower electronic state in our DFT code, 2 runs (145 atoms): 806 to 942 s each on 16 vCPUs (AMD EPYC 9755)."]}